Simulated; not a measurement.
{"series": "Core levels of the products of the adsorption of SiMe3Cl on β-Ga₂O₃(010)", "what_changes": "how the surface is ended", "about": "These values are gathered from the members' own records, and the series may have further members that aren't given here. A pair of members is compared in the methods that have both. The methods disagree on it if two put it in opposite orders, each by more than any stated margin, and it's otherwise too close to tell if one is within that margin. Signs are counted likewise. A percentage is null where the mean size is within the margin. Agreement between methods doesn't show that they're right.", "quantities": [{"quantity": "Si 2p3/2 binding energy from the clean face's vacuum level, in eV", "methods_and_checks": ["Plane-wave PAW DFT in VASP 6.6.1, as the difference of total energies with and without a core hole, corrected on a surface for the hole's periodic images. Each functional takes the same structure, which r²SCAN+rVV10 in our DFT code relaxed, mostly from a learned potential's proposal. Each element's binding energies are tied to one measured line, so the functionals' agreement on their size shows little, and it's their changes between members that test them. The runs have a frozen core, and on our test molecules r²SCAN's 2p shifts of Al, Si, P and S were on average 6 to 7% larger than all-electron PySCF's, by up to 0.6 eV, and some metals' were off by as large a share or more. A small shift whose initial- and final-state parts nearly cancel can be off by a larger one. A member with unlike atoms of an element gives the sort that its note names. Unless the quantity names an element, that atom can be of another element from one member to the next, as the one that binds comes first. Outside metals each face has its own zero, its vacuum level, so a change of binding energy between faces includes that of their potentials, and spectra wouldn't show it as it stands. Members can differ in their site and coverage, and their own records have the known errors."], "members": [{"member": "bare β-Ga₂O₃(010)", "note": "2p3/2 of Si in C3H9Si, bonded to 3 C, and to O of the surface; its sort is unchecked against measurements", "r²SCAN": 106.85, "HSE06": 106.88, "PBEsol": 106.76}, {"member": "fluorinated β-Ga₂O₃(010), with 2.9 terminal F and 8.7 bridging F per nm²", "note": "2p3/2 of Si in C3H9Si, bonded to 3 C, and to F of the surface; its sort is unchecked against measurements", "r²SCAN": 107.5, "HSE06": 107.55, "PBEsol": 107.4}, {"member": "hydroxylated β-Ga₂O₃(010), with 5.8 terminal OH and 5.8 bridging OH per nm²", "note": "2p3/2 of Si in C3H9Si, bonded to 3 C, and to O of the surface; its sort is unchecked against measurements", "r²SCAN": 106.37, "HSE06": 106.43, "PBEsol": 106.26}], "agreement": {"margin": 0.1, "all methods": {"on_each_member's_sign": {"agree": 3, "disagree": 0}, "on_each_pair's_order": {"agree": 3, "disagree": 0}}, "HSE06 against r²SCAN": {"on_each_member's_sign": {"agree": 3, "disagree": 0}, "on_each_pair's_order": {"agree": 3, "disagree": 0}, "mean_difference": 0.0467, "mean_absolute_difference_as_percent_of_the_mean_size": 0.0, "mean_absolute_difference_in_changes_between_members_as_percent_of_their_mean_size": 2.7}, "PBEsol against r²SCAN": {"on_each_member's_sign": {"agree": 3, "disagree": 0}, "on_each_pair's_order": {"agree": 3, "disagree": 0}, "mean_difference": -0.1, "mean_absolute_difference_as_percent_of_the_mean_size": 0.1, "mean_absolute_difference_in_changes_between_members_as_percent_of_their_mean_size": 1.8}}}, {"quantity": "shift from free SiMe3Cl's Si bonded to 3 C and Cl, in eV", "methods_and_checks": ["Plane-wave PAW DFT in VASP 6.6.1, as the difference of total energies with and without a core hole, corrected on a surface for the hole's periodic images. Each functional takes the same structure, which r²SCAN+rVV10 in our DFT code relaxed, mostly from a learned potential's proposal. Each element's binding energies are tied to one measured line, so the functionals' agreement on their size shows little, and it's their changes between members that test them. The runs have a frozen core, and on our test molecules r²SCAN's 2p shifts of Al, Si, P and S were on average 6 to 7% larger than all-electron PySCF's, by up to 0.6 eV, and some metals' were off by as large a share or more. A small shift whose initial- and final-state parts nearly cancel can be off by a larger one. A member with unlike atoms of an element gives the sort that its note names. Unless the quantity names an element, that atom can be of another element from one member to the next, as the one that binds comes first. Outside metals each face has its own zero, its vacuum level, so a change of binding energy between faces includes that of their potentials, and spectra wouldn't show it as it stands. Members can differ in their site and coverage, and their own records have the known errors."], "members": [{"member": "bare β-Ga₂O₃(010)", "note": "2p3/2 of Si in C3H9Si, bonded to 3 C, and to O of the surface; counted from free SiMe3Cl's Si bonded to 3 C and Cl; its sort is unchecked against measurements", "r²SCAN": -0.07, "HSE06": -0.07, "PBEsol": -0.14}, {"member": "fluorinated β-Ga₂O₃(010), with 2.9 terminal F and 8.7 bridging F per nm²", "note": "2p3/2 of Si in C3H9Si, bonded to 3 C, and to F of the surface; counted from free SiMe3Cl's Si bonded to 3 C and Cl; its sort is unchecked against measurements", "r²SCAN": 0.58, "HSE06": 0.61, "PBEsol": 0.51}, {"member": "hydroxylated β-Ga₂O₃(010), with 5.8 terminal OH and 5.8 bridging OH per nm²", "note": "2p3/2 of Si in C3H9Si, bonded to 3 C, and to O of the surface; counted from free SiMe3Cl's Si bonded to 3 C and Cl; its sort is unchecked against measurements", "r²SCAN": -0.54, "HSE06": -0.52, "PBEsol": -0.63}], "agreement": {"margin": 0.1, "all methods": {"on_each_member's_sign": {"agree": 2, "disagree": 0, "too_close_to_tell": 1}, "on_each_pair's_order": {"agree": 3, "disagree": 0}}, "HSE06 against r²SCAN": {"on_each_member's_sign": {"agree": 2, "disagree": 0, "too_close_to_tell": 1}, "on_each_pair's_order": {"agree": 3, "disagree": 0}, "mean_difference": 0.0167, "mean_absolute_difference_as_percent_of_the_mean_size": 4.2, "mean_absolute_difference_in_changes_between_members_as_percent_of_their_mean_size": 2.7}, "PBEsol against r²SCAN": {"on_each_member's_sign": {"agree": 2, "disagree": 0, "too_close_to_tell": 1}, "on_each_pair's_order": {"agree": 3, "disagree": 0}, "mean_difference": -0.0767, "mean_absolute_difference_as_percent_of_the_mean_size": 19.3, "mean_absolute_difference_in_changes_between_members_as_percent_of_their_mean_size": 1.8}}}, {"quantity": "Cl 2p3/2 binding energy from the clean face's vacuum level, in eV", "methods_and_checks": ["Plane-wave PAW DFT in VASP 6.6.1, as the difference of total energies with and without a core hole, corrected on a surface for the hole's periodic images. Each functional takes the same structure, which r²SCAN+rVV10 in our DFT code relaxed, mostly from a learned potential's proposal. Each element's binding energies are tied to one measured line, so the functionals' agreement on their size shows little, and it's their changes between members that test them. The runs have a frozen core, and on our test molecules r²SCAN's 2p shifts of Al, Si, P and S were on average 6 to 7% larger than all-electron PySCF's, by up to 0.6 eV, and some metals' were off by as large a share or more. A small shift whose initial- and final-state parts nearly cancel can be off by a larger one. A member with unlike atoms of an element gives the sort that its note names. Unless the quantity names an element, that atom can be of another element from one member to the next, as the one that binds comes first. Outside metals each face has its own zero, its vacuum level, so a change of binding energy between faces includes that of their potentials, and spectra wouldn't show it as it stands. Members can differ in their site and coverage, and their own records have the known errors."], "members": [{"member": "bare β-Ga₂O₃(010)", "note": "2p3/2 of Cl, bonded to 2 Ga of the surface; its sort is unchecked against measurements", "r²SCAN": 205.37, "HSE06": 205.37, "PBEsol": 205.35}, {"member": "fluorinated β-Ga₂O₃(010), with 2.9 terminal F and 8.7 bridging F per nm²", "note": "2p3/2 of Cl, bonded to 2 Ga of the surface; its sort is unchecked against measurements", "r²SCAN": 206.63, "HSE06": 206.69, "PBEsol": 206.56}, {"member": "hydroxylated β-Ga₂O₃(010), with 5.8 terminal OH and 5.8 bridging OH per nm²", "note": "2p3/2 of Cl, bonded to Ga of the surface; its sort is unchecked against measurements", "r²SCAN": 203.41, "HSE06": 203.4, "PBEsol": 203.43}], "agreement": {"margin": 0.1, "all methods": {"on_each_member's_sign": {"agree": 3, "disagree": 0}, "on_each_pair's_order": {"agree": 3, "disagree": 0}}, "HSE06 against r²SCAN": {"on_each_member's_sign": {"agree": 3, "disagree": 0}, "on_each_pair's_order": {"agree": 3, "disagree": 0}, "mean_difference": 0.0167, "mean_absolute_difference_as_percent_of_the_mean_size": 0.0, "mean_absolute_difference_in_changes_between_members_as_percent_of_their_mean_size": 2.2}, "PBEsol against r²SCAN": {"on_each_member's_sign": {"agree": 3, "disagree": 0}, "on_each_pair's_order": {"agree": 3, "disagree": 0}, "mean_difference": -0.0233, "mean_absolute_difference_as_percent_of_the_mean_size": 0.0, "mean_absolute_difference_in_changes_between_members_as_percent_of_their_mean_size": 2.8}}}, {"quantity": "shift from free SiMe3Cl's Cl bonded to Si, in eV", "methods_and_checks": ["Plane-wave PAW DFT in VASP 6.6.1, as the difference of total energies with and without a core hole, corrected on a surface for the hole's periodic images. Each functional takes the same structure, which r²SCAN+rVV10 in our DFT code relaxed, mostly from a learned potential's proposal. Each element's binding energies are tied to one measured line, so the functionals' agreement on their size shows little, and it's their changes between members that test them. The runs have a frozen core, and on our test molecules r²SCAN's 2p shifts of Al, Si, P and S were on average 6 to 7% larger than all-electron PySCF's, by up to 0.6 eV, and some metals' were off by as large a share or more. A small shift whose initial- and final-state parts nearly cancel can be off by a larger one. A member with unlike atoms of an element gives the sort that its note names. Unless the quantity names an element, that atom can be of another element from one member to the next, as the one that binds comes first. Outside metals each face has its own zero, its vacuum level, so a change of binding energy between faces includes that of their potentials, and spectra wouldn't show it as it stands. Members can differ in their site and coverage, and their own records have the known errors."], "members": [{"member": "bare β-Ga₂O₃(010)", "note": "2p3/2 of Cl, bonded to 2 Ga of the surface; counted from free SiMe3Cl's Cl bonded to Si; its sort is unchecked against measurements", "r²SCAN": 0.04, "HSE06": 0.07, "PBEsol": 0.03}, {"member": "fluorinated β-Ga₂O₃(010), with 2.9 terminal F and 8.7 bridging F per nm²", "note": "2p3/2 of Cl, bonded to 2 Ga of the surface; counted from free SiMe3Cl's Cl bonded to Si; its sort is unchecked against measurements", "r²SCAN": 1.31, "HSE06": 1.39, "PBEsol": 1.24}, {"member": "hydroxylated β-Ga₂O₃(010), with 5.8 terminal OH and 5.8 bridging OH per nm²", "note": "2p3/2 of Cl, bonded to Ga of the surface; counted from free SiMe3Cl's Cl bonded to Si; its sort is unchecked against measurements", "r²SCAN": -1.91, "HSE06": -1.9, "PBEsol": -1.89}], "agreement": {"margin": 0.1, "all methods": {"on_each_member's_sign": {"agree": 2, "disagree": 0, "too_close_to_tell": 1}, "on_each_pair's_order": {"agree": 3, "disagree": 0}}, "HSE06 against r²SCAN": {"on_each_member's_sign": {"agree": 2, "disagree": 0, "too_close_to_tell": 1}, "on_each_pair's_order": {"agree": 3, "disagree": 0}, "mean_difference": 0.04, "mean_absolute_difference_as_percent_of_the_mean_size": 3.7, "mean_absolute_difference_in_changes_between_members_as_percent_of_their_mean_size": 2.2}, "PBEsol against r²SCAN": {"on_each_member's_sign": {"agree": 2, "disagree": 0, "too_close_to_tell": 1}, "on_each_pair's_order": {"agree": 3, "disagree": 0}, "mean_difference": -0.02, "mean_absolute_difference_as_percent_of_the_mean_size": 3.1, "mean_absolute_difference_in_changes_between_members_as_percent_of_their_mean_size": 2.8}}}, {"quantity": "C 1s binding energy from the clean face's vacuum level, in eV", "methods_and_checks": ["Plane-wave PAW DFT in VASP 6.6.1, as the difference of total energies with and without a core hole, corrected on a surface for the hole's periodic images. Each functional takes the same structure, which r²SCAN+rVV10 in our DFT code relaxed, mostly from a learned potential's proposal. Each element's binding energies are tied to one measured line, so the functionals' agreement on their size shows little, and it's their changes between members that test them. The runs have a frozen core, and on our test molecules r²SCAN's 2p shifts of Al, Si, P and S were on average 6 to 7% larger than all-electron PySCF's, by up to 0.6 eV, and some metals' were off by as large a share or more. A small shift whose initial- and final-state parts nearly cancel can be off by a larger one. A member with unlike atoms of an element gives the sort that its note names. Unless the quantity names an element, that atom can be of another element from one member to the next, as the one that binds comes first. Outside metals each face has its own zero, its vacuum level, so a change of binding energy between faces includes that of their potentials, and spectra wouldn't show it as it stands. Members can differ in their site and coverage, and their own records have the known errors."], "members": [{"member": "bare β-Ga₂O₃(010)", "note": "1s of C in C3H9Si, bonded to 3 H and Si; its sort is unchecked against measurements", "r²SCAN": 289.81, "HSE06": 289.86, "PBEsol": 289.82}, {"member": "fluorinated β-Ga₂O₃(010), with 2.9 terminal F and 8.7 bridging F per nm²", "note": "1s of C in C3H9Si, bonded to 3 H and Si; its sort is unchecked against measurements", "r²SCAN": 290.03, "HSE06": 290.08, "PBEsol": 290.06}, {"member": "hydroxylated β-Ga₂O₃(010), with 5.8 terminal OH and 5.8 bridging OH per nm²", "note": "1s of C in C3H9Si, bonded to 3 H and Si; its sort is unchecked against measurements", "r²SCAN": 289.39, "HSE06": 289.44, "PBEsol": 289.38}], "agreement": {"margin": 0.1, "all methods": {"on_each_member's_sign": {"agree": 3, "disagree": 0}, "on_each_pair's_order": {"agree": 3, "disagree": 0}}, "HSE06 against r²SCAN": {"on_each_member's_sign": {"agree": 3, "disagree": 0}, "on_each_pair's_order": {"agree": 3, "disagree": 0}, "mean_difference": 0.05, "mean_absolute_difference_as_percent_of_the_mean_size": 0.0, "mean_absolute_difference_in_changes_between_members_as_percent_of_their_mean_size": 0.0}, "PBEsol against r²SCAN": {"on_each_member's_sign": {"agree": 3, "disagree": 0}, "on_each_pair's_order": {"agree": 3, "disagree": 0}, "mean_difference": 0.01, "mean_absolute_difference_as_percent_of_the_mean_size": 0.0, "mean_absolute_difference_in_changes_between_members_as_percent_of_their_mean_size": 6.3}}}, {"quantity": "shift from free SiMe3Cl's C bonded to 3 H and Si, in eV", "methods_and_checks": ["Plane-wave PAW DFT in VASP 6.6.1, as the difference of total energies with and without a core hole, corrected on a surface for the hole's periodic images. Each functional takes the same structure, which r²SCAN+rVV10 in our DFT code relaxed, mostly from a learned potential's proposal. Each element's binding energies are tied to one measured line, so the functionals' agreement on their size shows little, and it's their changes between members that test them. The runs have a frozen core, and on our test molecules r²SCAN's 2p shifts of Al, Si, P and S were on average 6 to 7% larger than all-electron PySCF's, by up to 0.6 eV, and some metals' were off by as large a share or more. A small shift whose initial- and final-state parts nearly cancel can be off by a larger one. A member with unlike atoms of an element gives the sort that its note names. Unless the quantity names an element, that atom can be of another element from one member to the next, as the one that binds comes first. Outside metals each face has its own zero, its vacuum level, so a change of binding energy between faces includes that of their potentials, and spectra wouldn't show it as it stands. Members can differ in their site and coverage, and their own records have the known errors."], "members": [{"member": "bare β-Ga₂O₃(010)", "note": "1s of C in C3H9Si, bonded to 3 H and Si; counted from free SiMe3Cl's C bonded to 3 H and Si; its sort is unchecked against measurements", "r²SCAN": -0.33, "HSE06": -0.31, "PBEsol": -0.38}, {"member": "fluorinated β-Ga₂O₃(010), with 2.9 terminal F and 8.7 bridging F per nm²", "note": "1s of C in C3H9Si, bonded to 3 H and Si; counted from free SiMe3Cl's C bonded to 3 H and Si; its sort is unchecked against measurements", "r²SCAN": -0.11, "HSE06": -0.09, "PBEsol": -0.13}, {"member": "hydroxylated β-Ga₂O₃(010), with 5.8 terminal OH and 5.8 bridging OH per nm²", "note": "1s of C in C3H9Si, bonded to 3 H and Si; counted from free SiMe3Cl's C bonded to 3 H and Si; its sort is unchecked against measurements", "r²SCAN": -0.76, "HSE06": -0.72, "PBEsol": -0.82}], "agreement": {"margin": 0.1, "all methods": {"on_each_member's_sign": {"agree": 2, "disagree": 0, "too_close_to_tell": 1}, "on_each_pair's_order": {"agree": 3, "disagree": 0}}, "HSE06 against r²SCAN": {"on_each_member's_sign": {"agree": 2, "disagree": 0, "too_close_to_tell": 1}, "on_each_pair's_order": {"agree": 3, "disagree": 0}, "mean_difference": 0.0267, "mean_absolute_difference_as_percent_of_the_mean_size": 6.7, "mean_absolute_difference_in_changes_between_members_as_percent_of_their_mean_size": 3.1}, "PBEsol against r²SCAN": {"on_each_member's_sign": {"agree": 3, "disagree": 0}, "on_each_pair's_order": {"agree": 3, "disagree": 0}, "mean_difference": -0.0433, "mean_absolute_difference_as_percent_of_the_mean_size": 10.8, "mean_absolute_difference_in_changes_between_members_as_percent_of_their_mean_size": 6.2}}}, {"quantity": "shift from the substrate's own line, of a surface atom that the species has changed, in eV", "methods_and_checks": ["Plane-wave PAW DFT in VASP 6.6.1, as the difference of total energies with and without a core hole, corrected on a surface for the hole's periodic images. Each functional takes the same structure, which r²SCAN+rVV10 in our DFT code relaxed, mostly from a learned potential's proposal. Each element's binding energies are tied to one measured line, so the functionals' agreement on their size shows little, and it's their changes between members that test them. The runs have a frozen core, and on our test molecules r²SCAN's 2p shifts of Al, Si, P and S were on average 6 to 7% larger than all-electron PySCF's, by up to 0.6 eV, and some metals' were off by as large a share or more. A small shift whose initial- and final-state parts nearly cancel can be off by a larger one. A member with unlike atoms of an element gives the sort that its note names. Unless the quantity names an element, that atom can be of another element from one member to the next, as the one that binds comes first. Outside metals each face has its own zero, its vacuum level, so a change of binding energy between faces includes that of their potentials, and spectra wouldn't show it as it stands. Members can differ in their site and coverage, and their own records have the known errors."], "members": [{"member": "bare β-Ga₂O₃(010)", "note": "2p3/2 of surface Ga bonded to 3 O, and to Cl of the species; the mean of 1 at 0.10 and 1 at 0.89 in r²SCAN; its sort is unchecked against measurements", "r²SCAN": 0.5, "HSE06": 0.49, "PBEsol": 0.5}, {"member": "fluorinated β-Ga₂O₃(010), with 2.9 terminal F and 8.7 bridging F per nm²", "note": "2p3/2 of surface Ga bonded to 2 O and 2 F, and to Cl of the species; its sort is unchecked against measurements", "r²SCAN": 0.89, "HSE06": 0.91, "PBEsol": 0.83}, {"member": "hydroxylated β-Ga₂O₃(010), with 5.8 terminal OH and 5.8 bridging OH per nm²", "note": "2p3/2 of surface Ga bonded to 5 O, and to Cl of the species; its sort is unchecked against measurements", "r²SCAN": 0.03, "HSE06": 0.02, "PBEsol": 0.04}], "agreement": {"margin": 0.1, "all methods": {"on_each_member's_sign": {"agree": 2, "disagree": 0, "too_close_to_tell": 1}, "on_each_pair's_order": {"agree": 3, "disagree": 0}}, "HSE06 against r²SCAN": {"on_each_member's_sign": {"agree": 2, "disagree": 0, "too_close_to_tell": 1}, "on_each_pair's_order": {"agree": 3, "disagree": 0}, "mean_difference": 0.0, "mean_absolute_difference_as_percent_of_the_mean_size": 2.8, "mean_absolute_difference_in_changes_between_members_as_percent_of_their_mean_size": 3.5}, "PBEsol against r²SCAN": {"on_each_member's_sign": {"agree": 2, "disagree": 0, "too_close_to_tell": 1}, "on_each_pair's_order": {"agree": 3, "disagree": 0}, "mean_difference": -0.0167, "mean_absolute_difference_as_percent_of_the_mean_size": 4.9, "mean_absolute_difference_in_changes_between_members_as_percent_of_their_mean_size": 8.1}}}]}